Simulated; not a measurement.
{"formula": "Cs2MgSn3Se8", "space_group": "P2_12_12_1", "property": "relaxed structure and ground state", "method": {"name": "rVV10", "program": "VASP 6.6.1", "in_general": "The crystal is relaxed with density functional theory in VASP, a plane-wave PAW code, using rVV10, a nonlocal van der Waals functional, with spin. DFT starts from a learned potential's guess (PET-MAD or PET-OMat) where that lies near the starting structure, and from the starting structure too where the guess goes far. A few collinear magnetic orders are tried wherever a moment survives, and the relaxation keeps the starting symmetry unless such an order lowers it. All this is at 0 K, for perfectly ordered crystals, without zero-point energy, spin–orbit coupling or a Hubbard U. VASP gives the energies, forces and stresses, and our own optimiser moves the atoms and the cell, with the stress corrected for the finite cutoff."}, "structure": {"cell": {"a": 7.988, "b": 12.654, "c": 18.727}, "sites": [["Cs", "4a", 0.2318, 0.1804, 0.1559], ["Cs", "4a", 0.2469, 0.8783, 0.0507], ["Mg", "4a", 0.0158, 0.999, 0.3437], ["Sn", "4a", 0.0026, 0.4831, 0.6511], ["Sn", "4a", 0.2243, 0.4235, 0.9842], ["Sn", "4a", 0.2463, 0.439, 0.3224], ["Se", "4a", 0.0123, 0.1203, 0.956], ["Se", "4a", 0.018, 0.1219, 0.7428], ["Se", "4a", 0.033, 0.8814, 0.229], ["Se", "4a", 0.0418, 0.8683, 0.4514], ["Se", "4a", 0.2342, 0.63, 0.1587], ["Se", "4a", 0.2294, 0.6273, 0.9556], ["Se", "4a", 0.2499, 0.8595, 0.8504], ["Se", "4a", 0.2659, 0.6431, 0.3514]], "relaxed_in": "rVV10", "starting_structure": "a measured one from the Crystallography Open Database", "before_relaxation": {"space_group": "P2_12_12_1", "cell": {"a": 7.905, "b": 12.766, "c": 18.474}, "sites": [["Cs", "4a", 0.2457, 0.1827, 0.1551], ["Cs", "4a", 0.2492, 0.8699, 0.0535], ["Mg", "4a", 0.0204, 0.9972, 0.3473], ["Sn", "4a", 0.0065, 0.482, 0.6519], ["Sn", "4a", 0.2327, 0.4298, 0.9848], ["Sn", "4a", 0.2371, 0.4483, 0.3198], ["Se", "4a", 0.0085, 0.1151, 0.9523], ["Se", "4a", 0.0126, 0.1069, 0.7389], ["Se", "4a", 0.027, 0.8819, 0.2333], ["Se", "4a", 0.0344, 0.8746, 0.458], ["Se", "4a", 0.2313, 0.6232, 0.1569], ["Se", "4a", 0.2395, 0.6228, 0.9497], ["Se", "4a", 0.2435, 0.8651, 0.8513], ["Se", "4a", 0.2442, 0.6418, 0.3559]]}}, "values": {"volume_Å3_per_atom": 33.8, "density_g_per_cm3": 4.48, "formation_energy_eV_per_atom": -0.735, "band_gap_eV": 0.88, "least_direct_gap_eV": 0.88, "magnetic_order": "none"}, "measured": ["Measured at an unlisted temperature: a = 7.905 Å, b = 12.766 Å and c = 18.474 Å (Morris et al., Chemistry of Materials, 2013; COD 4001811). The relaxed volume is 1.5% larger. In the measured cell, the relaxed fractional coordinates put every atom within 0.21 Å of its measured place. One Cs atom's nearest Cs in the measured crystal lies at 4.41 Å, and in the relaxed one those two lie 4.30 Å apart. Either the calculation or the measurement may be at fault, since published coordinates are often much less sure than the cell."], "notes_on_the_results": {"notes": ["Relaxed Cs₂MgSn₃Se₈: space group P2_12_12_1, 56 atoms in the primitive cell, 33.80 Å³ per atom, 4.48 g/cm³", "Neighbours: Cs1 has 10 Se at 3.68 to 4.32 Å and 1 Cs at 4.30 Å [1 more Se at 4.61 Å]. Cs2 has 9 Se at 3.64 to 4.14 Å. Mg has 4 Se (2 at 2.59 and 2 at 2.62 Å) [MgSe₄ tetrahedron, angles 97 to 119°]. Sn1, Sn2 and Sn3 have 4 Se at 2.54 to 2.66 Å [SnSe₄ tetrahedron, angles 96 to 118°]. Se1 and Se6 have 2 Sn at 2.62 to 2.66 Å (83 to 98° apart) and 3 Cs at 3.64 to 4.20 Å. Se2 and Se8 have 2 Sn at 2.61 to 2.66 Å (83 to 96° apart) and 2 Cs at 3.88 to 4.06 Å. Se3 and Se4 have 1 Sn at 2.54 Å, 1 Mg at 2.62 Å and 3 Cs at 3.75 to 4.32 Å. Se5 has 1 Sn at 2.55 Å, 1 Mg at 2.59 Å and 1 Cs at 3.74 Å. Se7 has 1 Sn at 2.55 Å, 1 Mg at 2.59 Å and 2 Cs at 3.68 and 3.76 Å. The shortest Sn–Sn distance is 3.50 Å and Mg–Sn 3.83 Å.", "Formation energy: −0.735 eV per atom, from bcc Cs (space group Im-3m), hcp Mg (space group P6_3/mmc), grey Sn (space group Fd-3m) and trigonal Se (space group P3_121).", "Magnetism: no moments survive from a start with parallel spins.", "Band gap (rVV10): 0.88 eV, direct, at Γ."]}, "run_times": {"this_calculation": ["The learned potential PET-MAD, first guess at the structure, which DFT may not use (56 atoms): 27 s on 4 vCPUs (AMD EPYC).", "VASP, rVV10 single point, 2 runs (56 atoms): 13 min (4 k-points, spin-polarised, light settings) and 27 min (12 k-points) on 32 vCPUs (AMD EPYC).", "The learned potential PET-OMat, finite-difference Hessian to precondition DFT's relaxation, 2 runs (56 atoms): 18 to 20 s each on 4 vCPUs (AMD EPYC).", "VASP, rVV10 relaxation, 2 runs (56 atoms): 58 min (6 k-points, 4 steps) and 1.8 h (4 k-points, 10 steps) on 32 vCPUs (AMD EPYC).", "VASP, rVV10 single point with band energies (56 atoms, 12 k-points, bands at 43 k-points): 2.1 h on 32 vCPUs (AMD EPYC).", "Together these used 175 vCPU-hours."]}}